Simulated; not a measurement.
{"film": "organosilicate glass (SiCOH) with two methyl groups to three Si", "guest": "Re", "method": "Plane-wave PAW DFT in our DFT code, at Γ, in fixed periodic cells with one added atom of the guest. Many starts were proposed by a learned potential, and r²SCAN found every structure here, with a cutoff of 330 eV, coarse grids and a held total spin. Energies are single points at those structures, with a free spin and the program's search for lower electronic states, in r²SCAN, r²SCAN+rVV10 and PBEsol at 570 eV, and in HSE06 and DD-PBE0 at 510 eV. (The cutoffs are smooth, and the program's warnings quote their upper ends, 10% higher.) Another method may prefer another site, spin or path than r²SCAN's. DD-PBE0 is PBE0 with 1/ε∞ of exact exchange, here 0.48. A full shell with a wide gap was tested for a magnetic state only in r²SCAN. There is no spin–orbit coupling, and no thermal or zero-point term. A cell's highest filled and lowest empty Kohn–Sham levels are given where they lie at the guest, shifted for its images, which can put them outside the gap.", "cells": "The film is modelled by 5 periodic cells, with no surface, which were chosen from 12 for a low energy and a wide gap. Each was built from chosen groups, with no dangling bond, by Wooten, Winer and Weaire's bond switching on our own rough springs, at a chosen 1.45 g/cm³, so its chemistry is assumed, and a deposited film has more defects. The learned potential PET-MAD-S 1.6 then relaxed each, with or without a brief anneal, and kept whichever of 50 or more local disturbances lowered it, and r²SCAN+rVV10 relaxed it to zero stress. This record uses 4 of them.", "check_against_measurements": "We found no measured energy of solution or charge level to check these against. Ten ions' bonds in silica, two silicate glasses and As₂Se₃ were a mean of 3.7% from those in X-ray absorption, and mostly too long, which missed our mark of 3%. The measured ions have compensating charges nearby, which these lack, and six are in a glass of another composition.", "known_errors": "Cells scatter by a median 0.14 eV, and in 10 trials another seed's first search moved the stablest energy by a mean of 0.15 eV (each about 6% of a typical one), and at worst by 0.65 eV. In cells four times as large, 9 energies at charge +1 moved by a mean of 0.02 eV (about 1%), 16 at +2 by 0.10 eV (2%), and 10 at higher charges by 0.25 eV (5%), and at worst by 0.53 eV. About a tenth of charged sites have a potential that is centred away from the guest, and can be further off. VASP's r²SCAN, at the same structures, differed from 21 energies of solution by a mean of 0.04 eV (1.5%). A search twice as hard found a site over 0.1 eV lower for 16 of 81 charges, and ended that much higher for 3. Real films have rarer and deeper sites, and other defects, than a few small cells do, and their density may differ.", "film_alone": {"atoms_in_a_cell": {"Si": 27, "C": 18, "O": 45, "H": 54}, "density_g_per_cm3": 1.6, "r²SCAN_permittivity_at_Γ_as_a_median_of_three_cells": {"static": 3.08, "optical": 2.09}, "gap_at_Γ_eV": {"r²SCAN": 6.3, "r²SCAN+rVV10": 6.16, "PBEsol": 5.66, "HSE06": 7.13, "DD-PBE0": 9.95}}, "definitions": "An energy of solution is that of moving one atom from its own crystal (hcp Re, relaxed in each semilocal method on a dense mesh), or from the vacuum, to the lowest site found in a cell. Any electrons go to or from the middle of that method's gap. A real contact sets another Fermi level, and each eV higher adds the charge × 1 eV, so a negative energy needn't mean that the metal dissolves. A charge is the whole cell's, and needn't be the guest's oxidation state. Its images are corrected by Kumagai and Oba's scheme. Charges from 0 to +2 were tried. A learned potential relaxed over 100 starts in a cell, in its voids and its bonds, and at each charge r²SCAN relaxed the lowest few and some others. The guest replaces no atom, so a slow reaction with the film could end lower. A charge has values only if r²SCAN leaves no loose electron, hole or spin in the film in at least half of the cells, though the film's own bonds may take up or give a pair of electrons. A level under 0 or over the gap lies in a band. Two of the film's atoms count as bonded up to 0.33 Å over their covalent radii's sum, unless both are Si, Ge, B or P and they share two or more N, O or C neighbours. A bond is listed as broken or made only if their distance also changes by over 0.5 Å, and a metal's contacts with metals, Si or Ge aren't listed.", "stablest_charge_at_mid-gap": {"r²SCAN": "0", "r²SCAN+rVV10": "0", "PBEsol": "+1", "HSE06": "+1", "DD-PBE0": "+1"}, "its_mean_energy_of_solution_eV": {"from_its_crystal": {"r²SCAN": 5.23, "r²SCAN+rVV10": 5.35, "PBEsol": 5.54}, "from_the_free_atom": {"r²SCAN": -2.27, "r²SCAN+rVV10": -2.61, "PBEsol": -3.25, "HSE06": -1.51, "DD-PBE0": -0.9}}, "references'_moments_μB": {"the_free_atom": 5.0}, "mean_charge_levels_over_the_valence_edge_eV": {"r²SCAN": {"+2/+1": 0.3, "+1/0": 3.04}, "r²SCAN+rVV10": {"+2/+1": 0.33, "+1/0": 3.06}, "PBEsol": {"+2/+1": -0.17, "+1/0": 2.87}, "HSE06": {"+2/+1": 1.32, "+1/0": 3.6}, "DD-PBE0": {"+2/+1": 3.6, "+1/0": 5.15}}, "methods_agree_on": {"the_stablest_charge": false, "the_sign_from_its_crystal": true, "the_sign_from_the_free_atom": true}, "by_charge": {"0": {"mean_from_its_crystal_eV": {"r²SCAN": 5.23, "r²SCAN+rVV10": 5.35, "PBEsol": 5.58}, "mean_from_the_free_atom_eV": {"r²SCAN": -2.27, "r²SCAN+rVV10": -2.61, "PBEsol": -3.21, "HSE06": -1.47, "DD-PBE0": -0.72}, "r²SCAN_lowest_sites": {"cell 1": {"from_its_crystal_eV": 4.95, "film's_bonds_changed": {"broken": {"Si–C": 1, "C–H": 2}}, "neighbours_Å": "H 1.64, H 1.67, C 1.84, C 2.14, O 2.42", "guest's_Bader_charge_e": 1.1, "cell's_moment_μB": 1.0, "guest's_Hirshfeld_moment_μB": 0.88, "highest_filled_level": {"over_the_film's_valence_edge_eV": 1.71, "share_on_the_guest": 0.6}, "lowest_empty_level": {"over_the_film's_valence_edge_eV": 3.81, "share_on_the_guest": 0.61}, "atoms_within_3.6_Å_of_the_guest_xyz": "H 1.35 0.61 0.71; H -0.29 -1.64 -0.10; C -1.16 0.56 1.32; C 0.48 1.50 -1.45; O -1.83 0.15 -1.58; Si 1.60 -1.43 1.18; H -2.22 0.69 1.11; H -0.80 0.92 2.29; H 1.38 1.11 -1.96; H 0.70 2.50 -1.10; Si -1.03 1.35 -2.45; O 2.82 -1.51 0.09; O 2.24 -0.84 2.58; H 0.92 3.30 1.01; O 1.25 -2.99 1.54"}, "cell 2": {"from_its_crystal_eV": 5.33, "film's_bonds_changed": {"broken": {"C–H": 2}}, "neighbours_Å": "H 1.63, H 1.64, C 2.00, C 2.02", "guest's_Bader_charge_e": 1.2, "cell's_moment_μB": 1.0, "guest's_Hirshfeld_moment_μB": 0.86, "highest_filled_level": {"over_the_film's_valence_edge_eV": 3.21, "share_on_the_guest": 0.62}, "lowest_empty_level": {"over_the_film's_valence_edge_eV": 4.5, "share_on_the_guest": 0.61}, "atoms_within_3.6_Å_of_the_guest_xyz": "H 0.18 -1.58 0.35; H -0.42 0.49 1.51; C 1.83 0.71 -0.38; C -1.57 0.25 -1.25; H 2.42 0.35 0.48; H -2.43 -0.18 -0.72; H -1.77 1.31 -1.41; H 2.26 0.27 -1.29; Si 1.80 2.56 -0.42; Si -1.31 -0.73 -2.80; O 0.33 3.06 -0.90; O 0.29 -0.85 -3.08; H -1.42 -1.88 2.25; H -2.29 -2.27 0.77; H 0.89 -1.07 3.16; H 2.48 -2.55 0.18"}, "cell 3": {"from_its_crystal_eV": 5.37, "film's_bonds_changed": {"broken": {"C–H": 3}}, "neighbours_Å": "H 1.63, H 1.64, H 1.66, C 1.86, C 2.15, O 2.35", "guest's_Bader_charge_e": 1.44, "cell's_moment_μB": 1.0, "guest's_Hirshfeld_moment_μB": 0.85, "highest_filled_level": {"over_the_film's_valence_edge_eV": 1.91, "share_on_the_guest": 0.53}, "lowest_empty_level": {"over_the_film's_valence_edge_eV": 3.93, "share_on_the_guest": 0.58}, "atoms_within_3.6_Å_of_the_guest_xyz": "H -1.36 -0.74 0.51; H -0.07 -1.63 0.05; H 1.45 -0.78 -0.17; C -0.46 0.41 -1.75; C -0.68 1.45 1.44; O 1.37 1.80 -0.60; H -1.22 -0.07 -2.36; H -0.79 2.42 0.95; H -1.62 1.22 1.94; Si 0.49 1.93 -2.00; Si 0.71 1.54 2.65; H -1.48 -0.83 2.66; O 1.15 0.00 2.98; H 1.79 -2.58 0.70; H -1.21 -2.56 -1.83; Si 2.49 2.44 0.40; H -3.44 -0.53 0.60; O 2.01 2.22 1.91"}, "cell 4": {"from_its_crystal_eV": 5.28, "film's_bonds_changed": {"broken": {"C–H": 3}}, "neighbours_Å": "H 1.63, H 1.64, H 1.66, C 1.86, C 2.15, O 2.41", "guest's_Bader_charge_e": 1.43, "cell's_moment_μB": 1.0, "guest's_Hirshfeld_moment_μB": 0.86, "highest_filled_level": {"over_the_film's_valence_edge_eV": 2.06, "share_on_the_guest": 0.52}, "lowest_empty_level": {"over_the_film's_valence_edge_eV": 4.05, "share_on_the_guest": 0.59}, "atoms_within_3.6_Å_of_the_guest_xyz": "H 1.40 -0.69 -0.48; H 1.25 0.94 -0.49; H 0.15 -1.63 0.27; C -0.96 0.04 -1.59; C -0.18 1.64 1.39; O -2.31 -0.44 0.54; H 0.81 1.66 1.86; H -0.54 0.26 -2.57; H -0.24 2.57 0.81; Si -2.69 -0.03 -1.03; H 2.60 0.16 1.44; Si -2.68 -0.88 2.08; Si -1.47 1.77 2.70; H 2.28 -2.65 -0.66"}}}, "+1": {"mean_from_its_crystal_eV": {"r²SCAN": 5.34, "r²SCAN+rVV10": 5.37, "PBEsol": 5.54}, "mean_from_the_free_atom_eV": {"r²SCAN": -2.16, "r²SCAN+rVV10": -2.59, "PBEsol": -3.25, "HSE06": -1.51, "DD-PBE0": -0.9}, "r²SCAN_lowest_sites": {"cell 1": {"from_its_crystal_eV": 5.44, "charge_correction_in_that_eV": 0.47, "film's_bonds_changed": {"broken": {"C–H": 3}}, "neighbours_Å": "H 1.61, H 1.63, H 1.64, C 1.71, O 2.21, O 2.24", "guest's_Bader_charge_e": 1.39, "cell's_moment_μB": 0, "lowest_empty_level": {"over_the_film's_valence_edge_eV": 3.61, "share_on_the_guest": 0.39}, "atoms_within_3.6_Å_of_the_guest_xyz": "H 0.09 1.46 -0.68; H -0.92 0.35 -1.30; H 0.89 1.21 0.66; C 1.25 -0.57 -1.01; O -1.36 -1.73 0.23; O -0.21 -0.71 2.11; Si -0.94 -2.17 1.78; Si -2.30 -2.41 -1.04; Si 2.21 -1.84 -1.99; H -0.24 3.50 -0.65; H 3.52 0.35 0.65"}, "cell 2": {"from_its_crystal_eV": 5.24, "charge_correction_in_that_eV": 0.47, "film's_bonds_changed": {"broken": {"C–H": 3}}, "neighbours_Å": "H 1.61, H 1.63, H 1.63, C 1.71, O 2.28, O 2.36", "guest's_Bader_charge_e": 1.4, "cell's_moment_μB": 0, "lowest_empty_level": {"over_the_film's_valence_edge_eV": 3.86, "share_on_the_guest": 0.33}, "atoms_within_3.6_Å_of_the_guest_xyz": "H 0.85 -1.32 0.36; H -0.64 -1.17 0.94; H 1.48 -0.27 -0.65; C 0.68 0.84 1.32; O 0.03 1.24 -1.92; O -2.30 0.48 0.17; O -1.77 -0.52 -2.09; Si -3.01 -0.50 -1.00; Si -0.99 0.54 -3.05; H 0.29 -1.87 2.82; O 1.98 2.63 -0.87; Si -2.93 0.96 1.68; H -2.39 -2.59 0.08; Si 1.01 2.62 -2.15; Si 1.39 2.16 2.44"}, "cell 3": {"from_its_crystal_eV": 5.38, "charge_correction_in_that_eV": 0.46, "film's_bonds_changed": {"broken": {"C–H": 3}}, "neighbours_Å": "H 1.62, H 1.62, H 1.63, C 1.70, O 2.28, O 2.28", "guest's_Bader_charge_e": 1.37, "cell's_moment_μB": 0, "lowest_empty_level": {"over_the_film's_valence_edge_eV": 3.77, "share_on_the_guest": 0.39}, "atoms_within_3.6_Å_of_the_guest_xyz": "H 1.62 0.04 -0.03; H 0.78 -0.64 -1.28; H 0.91 0.62 1.20; C -0.08 1.49 -0.82; O -1.47 -0.67 1.61; O -1.92 -0.98 -0.75; H 0.72 -2.76 0.09; Si -2.82 -0.65 0.61; O 0.62 -1.65 2.66; Si -0.97 -1.67 2.85; O -3.31 0.88 0.54; Si -0.25 2.91 -2.00; O -1.10 -1.12 -3.18; Si -2.18 -1.80 -2.20"}, "cell 4": {"from_its_crystal_eV": 5.33, "charge_correction_in_that_eV": 0.46, "film's_bonds_changed": {"broken": {"C–H": 3}}, "neighbours_Å": "H 1.62, H 1.63, H 1.63, C 1.70, O 2.19, O 2.41", "guest's_Bader_charge_e": 1.39, "cell's_moment_μB": 0, "lowest_empty_level": {"over_the_film's_valence_edge_eV": 3.82, "share_on_the_guest": 0.38}, "atoms_within_3.6_Å_of_the_guest_xyz": "H 0.69 1.45 0.23; H -0.24 1.25 -1.01; H 1.05 0.23 1.23; C -1.32 0.43 0.97; O 0.37 -2.15 0.28; O -1.12 -1.41 -1.60; O 2.45 -1.11 -0.76; Si -0.92 -2.74 -0.62; H 0.34 0.31 -2.98; Si 2.03 -2.43 0.09; Si -2.79 0.81 2.05"}}}, "+2": {"mean_from_its_crystal_eV": {"r²SCAN": 8.2, "r²SCAN+rVV10": 8.11, "PBEsol": 8.54}, "mean_from_the_free_atom_eV": {"r²SCAN": 0.7, "r²SCAN+rVV10": 0.15, "PBEsol": -0.25, "HSE06": 0.74, "DD-PBE0": 0.48}, "r²SCAN_lowest_sites": {"cell 1": {"from_its_crystal_eV": 7.75, "charge_correction_in_that_eV": 1.94, "film's_bonds_changed": {"broken": {"C–H": 1}}, "neighbours_Å": "H 1.64, C 2.06, O 2.08, O 2.11, O 2.34, O 2.35", "guest's_Bader_charge_e": 1.75, "cell's_moment_μB": 3.0, "guest's_Hirshfeld_moment_μB": 2.49, "highest_filled_level": {"over_the_film's_valence_edge_eV": -0.95, "share_on_the_guest": 0.56}, "lowest_empty_level": {"over_the_film's_valence_edge_eV": 0.98, "share_on_the_guest": 0.69}, "atoms_within_3.6_Å_of_the_guest_xyz": "H 1.32 0.91 -0.33; C -0.89 1.16 -1.46; O -0.88 0.76 1.73; O 0.52 -1.72 -1.10; O -1.69 -1.62 -0.01; O 1.33 -0.25 1.93; H -0.50 0.76 -2.41; H -1.97 0.93 -1.47; Si -0.72 -2.82 -0.63; Si 0.20 0.34 3.00; Si -2.54 1.11 1.95; Si 2.04 -2.23 -1.81; H 3.08 -0.03 -1.70; O -3.33 -0.02 1.16; Si -0.77 3.04 -1.61"}, "cell 2": {"from_its_crystal_eV": 8.6, "charge_correction_in_that_eV": 1.99, "film's_bonds_changed": "none", "neighbours_Å": "O 2.10, O 2.14, O 2.18, O 2.20, O 2.64", "guest's_Bader_charge_e": 1.35, "cell's_moment_μB": 3.0, "guest's_Hirshfeld_moment_μB": 2.53, "highest_filled_level": {"over_the_film's_valence_edge_eV": 0.72, "share_on_the_guest": 0.73}, "lowest_empty_level": {"over_the_film's_valence_edge_eV": 1.86, "share_on_the_guest": 0.77}, "atoms_within_3.6_Å_of_the_guest_xyz": "O 1.10 0.68 -1.66; O 2.02 0.40 0.59; O -0.83 -1.03 1.73; O -1.91 -0.44 -1.00; O -0.44 2.18 1.42; Si 2.45 1.25 -0.80; O 0.90 -2.71 0.74; Si 0.44 -2.08 2.16; Si -1.52 -1.65 -2.13; O -2.45 1.99 -0.25; O -0.82 -2.81 -1.24; Si 2.35 0.25 2.25; O -0.43 -0.95 -3.10; Si 0.90 -0.05 -3.18; Si -2.10 2.20 1.33; O 1.62 -1.11 2.71; Si -3.15 0.70 -0.95; O -2.66 0.84 2.05; Si -2.20 -0.59 2.64; Si 0.61 -3.42 -0.71"}, "cell 3": {"from_its_crystal_eV": 8.2, "charge_correction_in_that_eV": 1.99, "film's_bonds_changed": {"broken": {"C–H": 1}}, "neighbours_Å": "H 1.63, C 2.06, O 2.07, O 2.18, O 2.31, O 2.33", "guest's_Bader_charge_e": 1.74, "cell's_moment_μB": 3.0, "guest's_Hirshfeld_moment_μB": 2.48, "highest_filled_level": {"over_the_film's_valence_edge_eV": -1.18, "share_on_the_guest": 0.53}, "lowest_empty_level": {"over_the_film's_valence_edge_eV": 0.87, "share_on_the_guest": 0.69}, "atoms_within_3.6_Å_of_the_guest_xyz": "H 0.33 1.44 0.69; C -1.94 0.65 0.17; O 0.21 -0.84 1.88; O 0.30 -0.04 -2.16; O -0.40 -2.06 -0.98; O 2.19 -0.68 0.42; H -2.59 -0.05 -0.36; H -2.03 1.63 -0.33; O 1.95 1.71 -1.28; Si 1.91 -0.80 2.06; Si -0.28 -1.62 -2.57; Si 1.84 0.61 -2.44; Si -1.14 -1.74 2.53; Si -2.55 0.83 1.94; O -1.51 -2.73 1.28; Si -0.68 -3.35 0.05; H 1.85 1.58 2.52; Si 3.19 -1.37 -0.73; O -2.26 -0.61 2.69"}, "cell 4": {"from_its_crystal_eV": 8.25, "charge_correction_in_that_eV": 1.91, "film's_bonds_changed": {"broken": {"Si–C": 1, "C–H": 1}}, "neighbours_Å": "H 1.65, C 1.83, O 2.10, O 2.12, O 2.12", "guest's_Bader_charge_e": 1.19, "cell's_moment_μB": 1.0, "guest's_Hirshfeld_moment_μB": 0.87, "highest_filled_level": {"over_the_film's_valence_edge_eV": -1.48, "share_on_the_guest": 0.61}, "lowest_empty_level": {"over_the_film's_valence_edge_eV": 0.56, "share_on_the_guest": 0.66}, "atoms_within_3.6_Å_of_the_guest_xyz": "H -0.81 1.05 -0.98; C 1.60 0.39 -0.82; O 0.15 -0.72 1.97; O 0.26 -2.10 -0.04; O -0.07 1.63 1.35; Si -0.95 -0.49 -2.26; H 2.01 1.40 -0.80; H 2.24 -0.37 -1.27; Si 0.46 0.77 2.71; Si 0.35 -2.37 1.65; O -0.35 -1.99 -2.53; O -2.56 -0.54 -2.14; Si 0.28 -3.05 -1.50; Si -0.94 3.13 1.22; O -0.47 0.42 -3.49"}}}}, "doubts": ["The cells are too small for a higher charge, which may be stabler.", "Some of these results are doubtful; see the notes after them."], "notes_on_the_results": {"doubts": ["No lower charge than the stablest was tried.", "At charge +2, the cells' sites rank quite differently in PBEsol and DD-PBE0 than in r²SCAN, so the mean there is probably too high, and its levels unsure."]}, "run_times": ["the guest's starting places, by geometry alone, 4 runs: 12 to 19 s each on 4 vCPUs (AMD EPYC 9755).", "relaxations with a learned potential, and not DFT, 24 runs (145 atoms): 7 to 32 s each on one shared H100.", "relaxations at each charge, in r²SCAN at the searches' cutoff, in our DFT code, 4 runs (145 atoms): 197 to 267 s each on one H100.", "single points in r²SCAN, then r²SCAN+rVV10, then PBEsol, with the search for lower states, in our DFT code, 16 runs (144 to 145 atoms): 49 to 512 s each on 8 vCPUs (AMD EPYC, AMD EPYC 9755).", "single points in HSE06, then DD-PBE0, with the search for lower states, in our DFT code, 4 runs (144 atoms): 18 to 22 s each on one H200.", "relaxations of the film with the guest taken out, in r²SCAN at the searches' cutoff, in our DFT code, 4 runs (144 atoms): 477 to 1,020 s each on 4 vCPUs (AMD EPYC 9755).", "single points in r²SCAN, with the search for lower states, in our DFT code, 2 runs (144 atoms): 53 to 78 s each on 8 vCPUs (AMD EPYC 9755).", "single points in HSE06, then DD-PBE0, with the search for lower states, in our DFT code, 12 runs (145 atoms): 28 to 68 s each on one H100.", "relaxations at each charge, in r²SCAN at the searches' cutoff, in our DFT code, 2 runs (145 atoms): 548 to 908 s each on 4 vCPUs (AMD EPYC 9755).", "the free atom in r²SCAN, in our DFT code (1 atoms): 25 s on 8 vCPUs (AMD EPYC).", "the free atom in r²SCAN+rVV10, in our DFT code (1 atoms): 38 s on 8 vCPUs (AMD EPYC).", "the free atom in PBEsol, in our DFT code (1 atoms): 18 s on 8 vCPUs (AMD EPYC).", "the free atom in HSE06, in our DFT code (1 atoms): 29 s on 8 vCPUs (AMD EPYC).", "the free atom in DD-PBE0, in our DFT code (1 atoms): 56 s on 8 vCPUs (AMD EPYC 9755).", "the guest's own crystal, relaxed in r²SCAN, in our DFT code (2 atoms): 18 s on 8 vCPUs (AMD EPYC).", "the guest's own crystal, relaxed in r²SCAN+rVV10, in our DFT code (2 atoms): 19 s on 8 vCPUs (AMD EPYC).", "the guest's own crystal, relaxed in PBEsol, in our DFT code (2 atoms): 13 s on 8 vCPUs (AMD EPYC)."]}